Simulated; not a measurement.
{"formula": "Si2ON2", "space_group": "Cmc2_1", "property": "a dopant's or impurity's charge states, levels and formation energy", "of": {"defect": "Cu on Si's site"}, "series": ["Guests on Si's site in Si2ON2 (Cmc2_1)", "Cu on Si's site in different crystals"], "results": {"r²SCAN": {"method": {"name": "r²SCAN supercell at one k-point, searched from several starting structures in PBEsol, corrected for its size, and set against HSE06's band edges, with the energies of the states that are stable or nearly so from a larger supercell of 160 atoms", "program": "VASP 6.6.1 for the supercells and the alignment of the band edges, and our DFT code for the host's permittivities, gap in HSE06 and competing phases, with our own scripts for the search, the relaxations and the size correction", "known_error": "As it's run here, against 45 measured levels of 3d metals on a site (19 in Si or Ge), this method was 0.21 eV off on average, or 17% of the gap (101% at worst), and mostly too high, where guessing mid-gap is 24% off. Any that it didn't find in the gap (8) count as at its edge. That missed our pass mark, since it often mistook the change from one guest to another. As it's run here, 30 levels of 3d metals were 0.19 eV from measured ones on average, or 22% of their mean depth, and mostly too high. Any that it didn't find in the gap (1) count as at its edge. The tests of the method as it's run here weren't blind: the calculation, and our rules for which values count, were refined after results on those cases had been seen, though nothing was fitted to them. With earlier builds and no larger supercell, a blind test passed our mark on 28 levels of Ti to Cu, nearly all in tetrahedral semiconductors, whose depths were 0.18 eV from measured ones on average (21% of the mean depth), though both in gaps of over 3.5 eV were 0.8 eV too high. Formation energies were checked only for 8 interstitial 3d metals in Si, and were 0.43 eV (16%) from measured ones on average, and mostly too low.", "formation_energies": "They are VASP's, all lowered by 0.12 eV, which is our DFT code's difference from it on single points at a charge of −2, each with its own elements. That is because VASP's PAW files here are lighter."}, "values": {"host_band_gap_in_HSE06_eV": 6.62, "stable_charges": [1, 0, -1, -2, -3], "transition_levels": [{"charges": "+1/0", "above_valence_band_eV": 0.61, "below_conduction_band_eV": 6.01}, {"charges": "0/-1", "above_valence_band_eV": 1.68, "below_conduction_band_eV": 4.94}, {"charges": "-1/-2", "above_valence_band_eV": 3.14, "below_conduction_band_eV": 3.48}, {"charges": "-2/-3", "above_valence_band_eV": 5.53, "below_conduction_band_eV": 1.08}], "formation_energy_with_fermi_level_at_valence_band_top_eV": {"+1": 6.3, "0": 6.9, "-1": 8.58, "-2": 11.72, "-3": 17.25}, "formation_energy_with_fermi_level_in_mid_gap_eV": 5.1, "growth_for_these_energies": {"favours_the_defect": "most", "chemical_potentials_from_elements_at_0_K_eV": {"Cu": 0.0, "Si": -1.69}, "in_equilibrium_with": ["elemental Cu", "N₂ gas at 1000 K and 1 bar", "solid SiO₂ from the Materials Project"]}, "unpaired_electrons": {"+1": null, "0": 3, "-1": 2, "-2": 1, "-3": 0}, "capture_of_a_carrier": {"charge_before": -1, "captures": "electron", "zero_phonon_line_eV": 3.48, "relaxation_energy_eV": 0.66, "mean_phonon_energy_meV": 105, "huang_rhys_factor": 6.3, "classical_barrier_to_nonradiative_capture_eV": 3.0, "emission_peak_if_radiative_eV": 2.82, "emission_width_at_300_K_eV": 0.63}}, "bader_charges": {"method": "Bader's partition of r²SCAN's density in our DFT code, on VASP's structures and spins, in units of e. They are usually much smaller than formal charges.", "by_the_cell's_charge": {"+1": {"guest": 1.26, "atom_that_it_replaces": 3.26, "nearest_neighbours": [{"element": "O", "count": 1, "mean_charge": -1.34, "in_the_perfect_crystal": -1.7}, {"element": "N", "count": 3, "mean_charge": -1.74, "in_the_perfect_crystal": -2.41}]}, "0": {"guest": 1.29, "atom_that_it_replaces": 3.26, "nearest_neighbours": [{"element": "O", "count": 1, "mean_charge": -1.35, "in_the_perfect_crystal": -1.7}, {"element": "N", "count": 3, "mean_charge": -1.94, "in_the_perfect_crystal": -2.41}]}, "−1": {"guest": 1.25, "atom_that_it_replaces": 3.26, "nearest_neighbours": [{"element": "O", "count": 1, "mean_charge": -1.47, "in_the_perfect_crystal": -1.7}, {"element": "N", "count": 3, "mean_charge": -2.09, "in_the_perfect_crystal": -2.41}]}, "−2": {"guest": 1.09, "atom_that_it_replaces": 3.26, "nearest_neighbours": [{"element": "O", "count": 1, "mean_charge": -1.53, "in_the_perfect_crystal": -1.7}, {"element": "N", "count": 3, "mean_charge": -2.24, "in_the_perfect_crystal": -2.41}]}, "−3": {"guest": 0.67, "atom_that_it_replaces": 3.26, "nearest_neighbours": [{"element": "O", "count": 1, "mean_charge": -1.59, "in_the_perfect_crystal": -1.7}, {"element": "N", "count": 3, "mean_charge": -2.31, "in_the_perfect_crystal": -2.41}]}}}, "second_code": {"method": "Our DFT code repeated the stable states in r²SCAN as single points on VASP's structures and spins, with its own PAW files and its own energies of the elements. It then searched each for a lower electronic state, with the spin free and the atoms held. The structures, the band edges, any change in a larger supercell and any hydrogen-like estimate are taken from the first calculation, so those aren't checked.", "levels_above_valence_band": {"(+1/0)": {"VASP_eV": 0.61, "dft_eV": 0.6, "difference_as_percent_of_the_gap": -0.2}, "(0/−1)": {"VASP_eV": 1.68, "dft_eV": 1.67, "difference_as_percent_of_the_gap": -0.1}, "(−1/−2)": {"VASP_eV": 3.14, "dft_eV": 3.14, "difference_as_percent_of_the_gap": 0.0}, "(−2/−3)": {"VASP_eV": 5.53, "dft_eV": 5.55, "difference_as_percent_of_the_gap": 0.3}}, "formation_energy_from_the_elements_in_mid_gap": {"VASP_eV": 6.91, "dft_eV": 6.79, "difference_as_percent": -1.8}, "search_by_charge": {"+1": "It found no state more than 0.05 eV lower.", "0": "It found no state more than 0.05 eV lower.", "−1": "It found no state more than 0.05 eV lower.", "−2": "It found no state more than 0.05 eV lower.", "−3": "It found no state more than 0.05 eV lower."}}, "g0w0": {"method": "Our DFT code ran G₀W₀ from r²SCAN, without spin–orbit coupling, on the host's own cell, with a k-mesh of 3×3×3, and on the defect's closed shells, with the supercell's 80 sites and one k-point. A closed shell's quasiparticle gives the level with the atoms held, and our own code corrects that for the cell's size, taking its charge as a point. VASP's energy of the relaxation that follows is added where an electron leaves, and subtracted where one arrives. A level that takes several electrons at once is the mean of its steps. These levels weren't converged in the cell's size or checked against measurements, and a d or f level can depend strongly on the functional from which G₀W₀ starts.", "host's_gap_eV": 7.62, "levels": {"(−2/−3)": {"r²SCAN's_level_as_percent_of_HSE06's_gap": 84, "G₀W₀'s_level_above_its_valence_band_eV": 6.58, "as_percent_of_its_gap": 86, "steps": [{"from_charge": -3, "to_charge": -2, "G₀W₀'s_level_with_the_atoms_held_eV": 5.8, "r²SCAN's_relaxation_energy_eV": 0.94, "change_in_a_larger_supercell_eV": -0.15}]}}}}, "HSE06": {"method": {"name": "HSE06 supercell at one k-point, with the atoms relaxed from where r²SCAN left them after a search in PBEsol, and also from where the other hybrid did, and corrected for its size, with r²SCAN's changes of energy in a larger supercell of 160 atoms", "program": "Our DFT code, after the semilocal runs in VASP 6.6.1, with our own scripts for the search, the relaxations and the size correction", "known_error": "As it's run here, against 45 measured levels of 3d metals on a site (19 in Si or Ge), this method was 0.18 eV off on average, or 16% of the gap (101% at worst), where guessing mid-gap is 24% off. Any that it didn't find in the gap (7) count as at its edge. That missed our pass mark, since it often mistook the change from one guest to another. As it's run here, 30 levels of 3d metals were 0.18 eV from measured ones on average, or 21% of their mean depth. Any that it didn't find in the gap (5) count as at its edge. The tests of the method as it's run here weren't blind: the calculation, and our rules for which values count, were refined after results on those cases had been seen, though nothing was fitted to them."}, "values": {"host_band_gap_eV": 6.6, "stable_charges": [1, 0, -1, -2, -3], "transition_levels": [{"charges": "+1/0", "above_valence_band_eV": 0.57, "below_conduction_band_eV": 6.02}, {"charges": "0/-1", "above_valence_band_eV": 1.13, "below_conduction_band_eV": 5.47}, {"charges": "-1/-2", "above_valence_band_eV": 2.6, "below_conduction_band_eV": 4.0}, {"charges": "-2/-3", "above_valence_band_eV": 5.61, "below_conduction_band_eV": 0.99}], "capture_of_a_carrier": {"charge_before": -1, "captures": "electron", "zero_phonon_line_eV": 4.0, "relaxation_energy_eV": 0.7, "mean_phonon_energy_meV": 111, "huang_rhys_factor": 6.3, "classical_barrier_to_nonradiative_capture_eV": 3.92, "emission_peak_if_radiative_eV": 3.3, "emission_width_at_300_K_eV": 0.66}}}, "DD-RSH-CAM": {"method": {"name": "DD-RSH-CAM supercell at one k-point, with the atoms relaxed from where r²SCAN left them after a search in PBEsol, and also from where the other hybrid did, and corrected for its size, with r²SCAN's changes of energy in a larger supercell of 160 atoms", "program": "Our DFT code, after the semilocal runs in VASP 6.6.1, with our own scripts for the search, the relaxations and the size correction", "known_error": "As it's run here, against 42 measured levels of 3d metals on a site (19 in Si or Ge), this method was 0.23 eV off on average, or 19% of the gap (89% at worst), where guessing mid-gap is 24% off. Any that it didn't find in the gap (7) count as at its edge. That missed our pass mark, since it often mistook the change from one guest to another. It gave no value for 3 more. As it's run here, 27 levels of 3d metals were 0.44 eV from measured ones on average, or 51% of their mean depth. We count that as a miss. Any that it didn't find in the gap (7) count as at its edge. It gave no value for 3 more, which may be the harder ones. The tests of the method as it's run here weren't blind: the calculation, and our rules for which values count, were refined after results on those cases had been seen, though nothing was fitted to them."}, "values": {"host_band_gap_eV": 8.13, "stable_charges": [1, 0, -1, -2, -3], "transition_levels": [{"charges": "+1/0", "above_valence_band_eV": 1.59, "below_conduction_band_eV": 6.54}, {"charges": "0/-1", "above_valence_band_eV": 2.63, "below_conduction_band_eV": 5.5}, {"charges": "-1/-2", "above_valence_band_eV": 3.03, "below_conduction_band_eV": 5.1}, {"charges": "-2/-3", "above_valence_band_eV": 7.9, "below_conduction_band_eV": 0.22}], "capture_of_a_carrier": {"charge_before": -1, "captures": "electron", "zero_phonon_line_eV": 5.1, "relaxation_energy_eV": 0.87, "mean_phonon_energy_meV": 115, "huang_rhys_factor": 7.6, "classical_barrier_to_nonradiative_capture_eV": 5.14, "emission_peak_if_radiative_eV": 4.23, "emission_width_at_300_K_eV": 0.75}}}}, "agreement": "The functionals r²SCAN, HSE06 and DD-RSH-CAM agree that this defect can turn positive (a donor level) or negative (an acceptor level), and that it is stable at a charge of +1, 0, −1, −2 and −3. A level counts here however deep it is, and needn't dope the crystal. Of the levels that can be compared, (0/−1) differs most: r²SCAN, HSE06 and DD-RSH-CAM put it 25%, 17% and 32% of the way up their gaps, and differ by 15% of the gap. These results aren't independent: the hybrids start from r²SCAN's structures and spins, or from each other's, and try no other charge, and r²SCAN takes HSE06's band edges.", "formation_energy_from_the_elements_in_mid_gap": {"about": "The guest comes from its element at 0 K, and any atom that it replaces returns to its own, so no compound limits their chemical potentials. The Fermi level is in the middle of HSE06's gap, and each method has its own lowest charge there. The elements have r²SCAN's structures and magnetic orders in each method, but for weak moments and moves worth under 0.05 eV, and any change that r²SCAN found in a larger supercell is added in each. Unless it's noted otherwise, the r²SCAN and rev-vdW-DF2 values are VASP's, shifted by our DFT code's difference from it on single points in r²SCAN. The HSE06 value comes from the same code and supercells as its levels, with no dispersion forces. The rev-vdW-DF2 value comes from single points in VASP on r²SCAN's structures and spins, at each charge within 0.5 eV of the lowest in r²SCAN. HSE06's and rev-vdW-DF2's formation energies haven't been checked against measurements.", "r²SCAN": {"program": "VASP, shifted towards our DFT code", "charge": -2, "energy_eV": 6.79}, "HSE06": {"program": "our DFT code", "charge": -2, "energy_eV": 6.52, "by_charge_with_fermi_level_at_valence_band_top_eV": {"+1": 8.82, "0": 9.39, "−1": 10.52, "−2": 13.12, "−3": 18.73}}, "rev-vdW-DF2": {"program": "VASP, shifted towards our DFT code", "charge": -2, "energy_eV": 6.47}, "agreement": {"on_the_sign": "they agree", "spread_eV": 0.32, "spread_as_percent_of_the_mean_size": 5}}, "explaining_quantities": {"about": "These are for the first supercell, and the charges that came out stable, except those whose energy is only an estimate. Each functional relaxes from the last one's structure, and stops once it's predicted to gain under 8 meV more (16 in r²SCAN, after its first step), so distances may be a few hundredths of an Å off its own minimum, or still the last one's. One k-point can split bonds that should be equal, by as much as 6% for a soft centre in a narrow gap, and so a splitting of that size doesn't show a real distortion. A guest's move off its site may be false too. Orbitals are Kohn–Sham ones at the supercell's one k-point, which misses the band edges, and count from that functional's own valence-band top with no correction for the cell's charge, so they aren't transition levels. The nearest atoms needn't all be bonded.", "host_band_edges_on_r²SCAN's_structure_with_the_mean_potentials_aligned": {"r²SCAN": {"valence_band_top_eV": 0.0, "conduction_band_bottom_eV": 5.63}, "HSE06": {"valence_band_top_eV": -0.72, "conduction_band_bottom_eV": 5.9}}, "host_static_permittivity_in_r²SCAN_principal_values": [5.4, 6.1, 6.5], "r²SCAN": {"moments_and_shares": "within VASP's atomic spheres", "nearest_atoms_of_the_replaced_atom_Å": {"O": [1.62], "N": [1.72, 1.72, 1.73]}, "by_charge": {"+1": {"is_settled": false, "nearest_atoms_Å": {"O": [1.8], "N": [1.86, 1.87, 1.9]}, "guest_off_its_site_Å": 0.1, "largest_move_of_a_host_atom_Å": 0.36, "the_cell's_moment_μB": 4, "moment_on_the_guest_μB": 0.91, "highest_filled_orbital": {"eV": -0.15, "percent_on_the_guest": 10}, "lowest_empty_orbital": {"eV": 0.28, "percent_on_the_guest": 20}}, "0": {"no_atom_moved_in_this_functional": true, "nearest_atoms_Å": {"O": [1.78], "N": [1.86, 1.87, 1.88]}, "guest_off_its_site_Å": 0.11, "largest_move_of_a_host_atom_Å": 0.35, "the_cell's_moment_μB": 3, "moment_on_the_guest_μB": 0.96, "highest_filled_orbital": {"eV": 0.03, "percent_on_the_guest": 13}, "lowest_empty_orbital": {"eV": 0.7, "percent_on_the_guest": 41}}, "-1": {"nearest_atoms_Å": {"O": [1.83], "N": [1.88, 1.9, 1.92]}, "guest_off_its_site_Å": 0.18, "largest_move_of_a_host_atom_Å": 0.49, "the_cell's_moment_μB": 2, "moment_on_the_guest_μB": 0.88, "highest_filled_orbital": {"eV": 0.68, "percent_on_the_guest": 39}, "lowest_empty_orbital": {"eV": 1.43, "percent_on_the_guest": 55}}, "-2": {"nearest_atoms_Å": {"O": [1.85], "N": [1.88, 1.97, 2.01]}, "guest_off_its_site_Å": 0.22, "largest_move_of_a_host_atom_Å": 0.56, "the_cell's_moment_μB": 1, "moment_on_the_guest_μB": 0.64, "highest_filled_orbital": {"eV": 1.98, "percent_on_the_guest": 69}, "lowest_empty_orbital": {"eV": 2.95, "percent_on_the_guest": 73}}, "-3": {"nearest_atoms_Å": {"N": [1.93, 1.94, 2.0], "O": [2.04]}, "guest_off_its_site_Å": 0.11, "largest_move_of_a_host_atom_Å": 0.5, "the_cell's_moment_μB": 0, "highest_filled_orbital": {"eV": 3.96, "percent_on_the_guest": 87}, "lowest_empty_orbital": {"eV": 6.3, "percent_on_the_guest": 1}}}}, "HSE06": {"moments_and_shares": "Hirshfeld's and Voronoi's, in our DFT code", "nearest_atoms_of_the_replaced_atom_Å": {"O": [1.62], "N": [1.72, 1.72, 1.73]}, "by_charge": {"+1": {"nearest_atoms_Å": {"O": [1.78], "N": [1.85, 1.88, 1.94]}, "guest_off_its_site_Å": 0.16, "largest_move_of_a_host_atom_Å": 0.4, "the_cell's_moment_μB": 4, "moment_on_the_guest_μB": 0.96, "highest_filled_orbital": {"eV": -0.16, "percent_on_the_guest": 4}, "lowest_empty_orbital": {"eV": 1.47, "percent_on_the_guest": 10}}, "0": {"nearest_atoms_Å": {"O": [1.79], "N": [1.85, 1.86, 1.88]}, "guest_off_its_site_Å": 0.1, "largest_move_of_a_host_atom_Å": 0.34, "the_cell's_moment_μB": 3, "moment_on_the_guest_μB": 1.03, "highest_filled_orbital": {"eV": 0.14, "percent_on_the_guest": 5}, "lowest_empty_orbital": {"eV": 1.64, "percent_on_the_guest": 34}}, "-1": {"nearest_atoms_Å": {"O": [1.82], "N": [1.87, 1.89, 1.91]}, "guest_off_its_site_Å": 0.18, "largest_move_of_a_host_atom_Å": 0.48, "the_cell's_moment_μB": 2, "moment_on_the_guest_μB": 1.0, "highest_filled_orbital": {"eV": 0.35, "percent_on_the_guest": 12}, "lowest_empty_orbital": {"eV": 2.42, "percent_on_the_guest": 45}}, "-2": {"nearest_atoms_Å": {"O": [1.85], "N": [1.88, 1.97, 2.01]}, "guest_off_its_site_Å": 0.22, "largest_move_of_a_host_atom_Å": 0.54, "the_cell's_moment_μB": 1, "moment_on_the_guest_μB": 0.75, "highest_filled_orbital": {"eV": 1.3, "percent_on_the_guest": 34}, "lowest_empty_orbital": {"eV": 4.68, "percent_on_the_guest": 70}}, "-3": {"nearest_atoms_Å": {"N": [1.94, 1.95, 2.0], "O": [2.04]}, "guest_off_its_site_Å": 0.1, "largest_move_of_a_host_atom_Å": 0.51, "the_cell's_moment_μB": 0, "highest_filled_orbital": {"eV": 3.49, "percent_on_the_guest": 72}, "lowest_empty_orbital": {"eV": 7.25, "percent_on_the_guest": 0}}}}, "DD-RSH-CAM": {"moments_and_shares": "Hirshfeld's and Voronoi's, in our DFT code", "nearest_atoms_of_the_replaced_atom_Å": {"O": [1.61], "N": [1.72, 1.72, 1.73]}, "by_charge": {"+1": {"nearest_atoms_Å": {"O": [1.78], "N": [1.89, 1.99, 2.03]}, "guest_off_its_site_Å": 0.29, "largest_move_of_a_host_atom_Å": 0.5, "the_cell's_moment_μB": 4, "moment_on_the_guest_μB": 0.97, "highest_filled_orbital": {"eV": -0.18, "percent_on_the_guest": 1}, "lowest_empty_orbital": {"eV": 3.5, "percent_on_the_guest": 7}}, "0": {"nearest_atoms_Å": {"O": [1.8], "N": [1.86, 2.03, 2.03]}, "guest_off_its_site_Å": 0.32, "largest_move_of_a_host_atom_Å": 0.53, "the_cell's_moment_μB": 3, "moment_on_the_guest_μB": 0.93, "highest_filled_orbital": {"eV": 0.24, "percent_on_the_guest": 5}, "lowest_empty_orbital": {"eV": 3.89, "percent_on_the_guest": 4}}, "-1": {"nearest_atoms_Å": {"O": [1.8], "N": [1.86, 1.86, 1.87]}, "guest_off_its_site_Å": 0.13, "largest_move_of_a_host_atom_Å": 0.41, "the_cell's_moment_μB": 2, "moment_on_the_guest_μB": 1.35, "highest_filled_orbital": {"eV": 0.19, "percent_on_the_guest": 2}, "lowest_empty_orbital": {"eV": 4.82, "percent_on_the_guest": 59}}, "-2": {"nearest_atoms_Å": {"O": [1.84], "N": [1.91, 1.98, 1.99]}, "guest_off_its_site_Å": 0.19, "largest_move_of_a_host_atom_Å": 0.53, "the_cell's_moment_μB": 1, "moment_on_the_guest_μB": 0.89, "highest_filled_orbital": {"eV": 0.85, "percent_on_the_guest": 12}, "lowest_empty_orbital": {"eV": 8.71, "percent_on_the_guest": 11}}, "-3": {"nearest_atoms_Å": {"N": [1.97, 1.99, 2.02], "O": [1.99]}, "guest_off_its_site_Å": 0.06, "largest_move_of_a_host_atom_Å": 0.58, "the_cell's_moment_μB": 0, "highest_filled_orbital": {"eV": 3.12, "percent_on_the_guest": 64}, "lowest_empty_orbital": {"eV": 8.83, "percent_on_the_guest": 0}}}}}, "structure": {"host": {"relaxed_in": "r²SCAN", "relaxed_by": "our DFT code", "cell": {"a": 8.885, "b": 5.501, "c": 4.856}, "sites": [["Si", "8b", 0.1768, 0.1507, 0], ["O", "4a", 0, 0.2111, 0.0515], ["N", "8b", 0.2182, 0.1241, 0.6551]], "starting_structure": "a measured one from the Crystallography Open Database"}, "defect_in_r²SCAN": {"supercell_vectors_Å": [[8.885, -5.501, 0.0], [-8.885, -5.501, 0.0], [0.0, -5.501, -9.712]], "the_16_nearest_atoms_from_the_guest_by_charge_Å": {"+1, not settled": [["O", -1.65, 0.61, 0.39], ["N", 0.58, -0.2, -1.75], ["N", 0.39, -1.66, 0.76], ["N", 1.11, 1.32, 0.79], ["Si", 0.07, -1.68, 2.46], ["Si", 0.09, -1.72, -2.46], ["Si", 1.43, 1.09, 2.49], ["Si", 1.46, 1.12, -2.46], ["Si", -3.13, 0.05, 0.03], ["Si", 1.41, -2.8, -0.02], ["Si", 1.45, 2.82, -0.04], ["N", 0.48, -0.16, 3.17], ["O", -1.47, -1.93, -2.17], ["N", 1.03, 2.6, -1.69], ["N", 1.01, -2.94, -1.69], ["O", -1.5, -1.97, 2.7]], "0": [["O", -1.66, 0.54, 0.38], ["N", 1.18, 1.21, 0.78], ["N", 0.47, -0.23, -1.79], ["N", 0.39, -1.68, 0.76], ["Si", 0.07, -1.72, 2.44], ["Si", 1.41, 1.03, -2.44], ["Si", 0.08, -1.75, -2.44], ["Si", 1.44, 1.01, 2.44], ["Si", 1.43, 2.71, -0.01], ["Si", -3.12, -0.01, 0.02], ["Si", 1.38, -2.83, -0.02], ["N", 1.03, 2.53, -1.68], ["N", 0.49, -0.22, 3.18], ["O", -1.49, -2.06, -2.2], ["N", 1.0, -2.99, -1.68], ["O", -1.5, -2.01, 2.72]], "-1": [["O", -1.6, 0.55, 0.68], ["N", 0.59, -0.21, -1.77], ["N", 0.41, -1.67, 0.8], ["N", 1.25, 1.22, 0.81], ["Si", 0.19, -1.7, -2.41], ["Si", 0.12, -1.68, 2.47], ["Si", 1.49, 1.05, -2.4], ["Si", -3.03, 0.06, 0.15], ["Si", 1.49, 1.05, 2.46], ["Si", 1.48, 2.7, 0.04], ["Si", 1.43, -2.78, 0.04], ["N", 1.09, 2.56, -1.64], ["O", -1.39, -2.03, -2.16], ["N", 0.56, -0.19, 3.23], ["N", 1.09, -2.96, -1.64], ["N", -3.3, -0.12, -1.56]], "-2": [["O", -1.58, 0.57, 0.78], ["N", 0.64, -0.22, -1.75], ["N", 0.35, -1.76, 0.83], ["N", 1.34, 1.24, 0.84], ["Si", 0.24, -1.7, -2.37], ["Si", -2.97, 0.07, 0.21], ["Si", 1.52, 1.04, -2.36], ["Si", 0.15, -1.69, 2.47], ["Si", 1.54, 1.05, 2.46], ["Si", 1.54, 2.69, 0.08], ["Si", 1.41, -2.79, 0.09], ["N", 1.15, 2.57, -1.61], ["O", -1.35, -2.04, -2.15], ["N", 0.62, -0.2, 3.24], ["N", 1.13, -2.97, -1.61], ["N", -3.25, -0.12, -1.51]], "-3": [["N", 0.19, -0.04, -1.92], ["N", 0.09, -1.75, 0.85], ["N", 1.24, 1.33, 0.82], ["O", -1.79, 0.77, 0.59], ["Si", -0.05, -1.58, -2.39], ["Si", 1.22, 1.13, -2.38], ["Si", -0.08, -1.6, 2.46], ["Si", 1.17, -2.7, 0.07], ["Si", 1.32, 1.13, 2.44], ["Si", 1.33, 2.78, 0.06], ["Si", -3.15, 0.18, 0.14], ["N", 0.39, -0.11, 3.23], ["N", 0.93, 2.68, -1.64], ["N", 0.88, -2.85, -1.64], ["O", -1.62, -2.04, -2.21], ["O", 2.75, -2.26, 0.28]]}}}, "notes": {"on all the methods": ["Charges from +1 to −3 were calculated, in a supercell of 80 atoms whose images lie 10.4 Å apart. There, at one mean-value k-point, away from Γ, VASP relaxed 63 defect structures with PBEsol, and then, with r²SCAN, the best at each charge that the defect held. A relaxation stops, often at its first step in the second functional, once it is predicted to gain under 4 meV more in the first or 8 meV in the second (16 after its first step), and that gain is counted. One that runs out of steps may have up to 50 meV left. The size correction (after Kumagai and Oba) uses a static permittivity of 5.4 to 6.5 by axis. Of the structures in PBEsol, 28 began from random distortions, at charges of +1, 0, −1, −2 and −3. Where PBEsol left other forms near the best there, the lowest few were relaxed in r²SCAN too. That stage found no clearly lower state that is counted. Afterwards the best structure was relaxed again in r²SCAN with another net moment: 4 μB at +1. Such starting structures were picked by the spins that a hybrid or a second code had found in a first pass, by close d orbitals, or by the next charge's new spin. That gave a lower state, in the first supercell by 0.11 eV at +1 (from 2 to 4 μB).", "Only the nearest neighbours are listed, so longer bonds may be left out.", "Every value leaves out spin–orbit coupling, which in r²SCAN hardly changes the host's gap.", "The host was relaxed with its symmetry kept. On a coarser k-mesh that both codes took, VASP's gap with the supercell's PAW files differs from our DFT code's in HSE06 by +0.005 eV (+0.1%), and in DD-RSH-CAM by +0.015 eV (+0.2%).", "DD-RSH-CAM's share of exact exchange comes from the electronic permittivity in r²SCAN, and wasn't made self-consistent. Fitted to the screening in the random-phase approximation on r²SCAN's bands, its inverse range is 1.41 Å⁻¹.", "The search can still miss a lower structure. In 91 settled defects of a random sample, twelve further random starting structures at each charge that they held lowered the least energy at some Fermi level by over 0.1 eV in 11, in r²SCAN's first supercell. The median of those falls was 0.4 eV (17% of the gap), and the largest 1.9 eV. Counting unstable charges too, 27 of 424 states fell by over 0.1 eV. This record's values include no such further random structures.", "To scale any error here, 0.1 eV is 1.5% of this crystal's gap in HSE06. The tests and other runs of ours that the methods' notes cite mostly used earlier builds of the programs."], "on r²SCAN": ["Aligned by the mean electrostatic potential, HSE06's valence-band top lies 0.72 eV below r²SCAN's, and its conduction-band bottom 0.27 eV above r²SCAN's, whose gap is 5.63 eV with the supercell's settings. Unless it is said below, a deep level stays put while those edges move, so its depth changes by that edge's shift.", "With r²SCAN, VASP also relaxed the states that are stable or nearly so in a larger supercell, of 160 atoms whose images lie 13.2 Å apart, and corrected them likewise. That changed their energies by −0.09 eV at +1, −0.04 eV at 0, −0.04 eV at −1, −0.12 eV at −2 and −0.27 eV at −3. The results include those changes, while the structures and the relaxation that follows a capture are the first cell's. Any other charge takes the change of the nearest one that was repeated. Counting from the valence-band top, the first cell alone gave (+1/0) at 0.55 eV; (0/−1) at 1.68 eV; (−1/−2) at 3.21 eV; (−2/−3) at 5.69 eV. A still larger cell might move (−2/−3) and the formation energy by up to as much again, either way.", "At a charge of −3, it has 3 N at 1.93 to 2.00 Å and 1 O at 2.04 Å, where Si had 1 O at 1.62 Å and 3 N at 1.72 Å. At a charge of −2, with one unpaired electron and 71% of the atoms' spin on one Cu, it has 1 O at 1.85 Å and 3 N at 1.88 to 2.01 Å, where Si had 1 O at 1.62 Å and 3 N at 1.72 Å. At a charge of −1, with two unpaired electrons and 52% of the atoms' spin on one Cu, it has 1 O at 1.83 Å and 3 N at 1.88 to 1.92 Å, where Si had 1 O at 1.62 Å and 3 N at 1.72 Å. At a charge of 0, with three unpaired electrons and 38% of the atoms' spin on one Cu, it has 1 O at 1.78 Å and 3 N at 1.87 Å, where Si had 1 O at 1.62 Å and 3 N at 1.72 Å. At a charge of +1, with four unpaired electrons and 74% of the atoms' spin on one Cu and three N, it has 1 O at 1.80 Å and 3 N at 1.86 to 1.90 Å, where Si had 1 O at 1.62 Å and 3 N at 1.72 Å.", "At a charge of −1 the defect can capture an electron from the conduction-band bottom, which frees 3.48 eV. The atoms then move, by 1.2 amu^½ Å in mass-weighted distance, and give 0.66 eV to phonons, so the emission peaks at 2.82 eV. Of that relaxation, 0.29 eV is the correction for the cell's size, mostly for the ions' polarisation beyond it. The motion and its forces are only those within the cell. By the forces that set off that motion, the phonons' mean energy is 105 meV, and so the Huang–Rhys factor is 6.3. That makes the band 0.62 eV wide at half its height in the cold, and 0.63 eV at 300 K. The two states' parabolas cross 3.0 eV up, which is the classical barrier to capture without light. Any error in HSE06's gap passes into these energies. Stiff modes rule the phonons' mean energy, so the Huang–Rhys factor is a lower bound. This isn't the light of a transition within Cu's own d or f shells, which wasn't calculated. The electron is taken from its band's edge, though by this method it first traps itself in this crystal, by perhaps 0.17 eV, which would lower the zero-phonon line by as much. In our tests of an earlier version of this method in GaN, emission peaks were 0.15 to 0.9 eV too low, or 4 to 26% of its gap.", "Where Cu has a partly filled d or f shell, its levels are less sure, since r²SCAN misplaces such a shell. The spin isn't settled, since in the first supercell, with two unpaired electrons the charge of +1 lies only about 0.11 eV higher than with four.", "N₂ and O₂ are taken as no richer than at 1000 K and 1 bar, and all else is at 0 K. With the Fermi level less than 0.87 eV below the conduction-band bottom its energy is below zero, so it would form until it had pushed the Fermi level back.", "The size correction reaches 3.2 eV in the first supercell, so the energy at a charge of −3 is less sure. The level (+1/0) lies inside r²SCAN's own valence band, and would leave the gap if it moved with that edge to HSE06's. HSE06 often makes so wide a gap too narrow, by a few tenths of an eV or, in the widest, by over 2 eV, so levels may lie further from one edge or both than is given, and one just inside the true gap may be missed. The edges' error also passes into the formation energies of charged states, and of those with a shallow or localised carrier.", "The chemical potentials rest on energies at 0 K in r²SCAN, by our DFT code, of the elements, the host and any competing phases, each relaxed within its symmetry and searched for lower magnetic states in small cells. Those phases were picked from lists of known and predicted crystals by earlier calculations and learned potentials' estimates, so one may have been missed. Unmeasured cells that seem to be only the host with a little of the guest weren't counted."], "on HSE06": ["Our DFT code then relaxed the perfect cell and eight of the defect's structures in HSE06, on the same lattice. The perfect cell's atoms hardly moved. The valence-band top and the gap of 6.60 eV are HSE06's by our DFT code for the crystal's own cell, whose atoms were relaxed likewise, but on a k-mesh and with its symmetry kept. That narrowed the gap by 0.02 eV.", "At each structure's end our DFT code searched for a lower electronic state, with the net spin free. The atoms were held in that search, so it can miss a state that is lower only once they have moved. For the states that count it found none more than 0.03 eV lower.", "At a charge of +1 the defect was also relaxed from the structure and spin that it has in DD-RSH-CAM, which gave no clearly lower state that it holds tightly. At a charge of 0 the defect was also relaxed from the structure and spin that it has in DD-RSH-CAM, which gave no clearly lower state that it holds tightly.", "With r²SCAN, VASP also relaxed the states that are stable or nearly so in a larger supercell, of 160 atoms whose images lie 13.2 Å apart, and corrected them likewise. That changed their energies by −0.09 eV at +1, −0.04 eV at 0, −0.04 eV at −1, −0.12 eV at −2 and −0.27 eV at −3. HSE06 wasn't run in that cell, and its energies at those charges are given the same changes. A still larger cell might move a level by up to as much again, either way. Any other charge takes the change of the nearest one that was repeated.", "As the Fermi level rises through the gap, the defect's charge goes from +1 to 0, then −1, then −2, then −3. (+1/0) lies 0.57 eV above the valence-band top and 6.02 eV below the conduction-band bottom. (0/−1) lies 1.13 eV above the valence-band top and 5.47 eV below the conduction-band bottom. (−1/−2) lies 2.60 eV above the valence-band top and 4.00 eV below the conduction-band bottom. (−2/−3) lies 5.61 eV above the valence-band top and 0.99 eV below the conduction-band bottom.", "Counting from the valence-band top, the study from r²SCAN's energies, in HSE06's gap of 6.62 eV on r²SCAN's structure, has (+1/0) at 0.61 eV; (0/−1) at 1.68 eV; (−1/−2) at 3.14 eV; (−2/−3) at 5.53 eV.", "At a charge of −3, it has 3 N at 1.94 to 2.00 Å and 1 O at 2.04 Å, where Si had 1 O at 1.62 Å and 3 N at 1.72 Å. At a charge of −2, with one unpaired electron and 75% of the atoms' spin on one Cu, it has 1 O at 1.85 Å and 3 N at 1.88 to 2.01 Å, where Si had 1 O at 1.62 Å and 3 N at 1.72 Å. At a charge of −1, with two unpaired electrons and 50% of the atoms' spin on one Cu, it has 1 O at 1.82 Å and 3 N at 1.87 to 1.91 Å, where Si had 1 O at 1.62 Å and 3 N at 1.72 Å. At a charge of 0, with three unpaired electrons and 50% of the atoms' spin on one Cu and one N, it has 1 O at 1.79 Å and 3 N at 1.85 to 1.88 Å, where Si had 1 O at 1.62 Å and 3 N at 1.72 Å. At a charge of +1, with four unpaired electrons and 77% of the atoms' spin on one Cu and three N, it has 1 O at 1.78 Å and 3 N at 1.85 to 1.94 Å, where Si had 1 O at 1.62 Å and 3 N at 1.72 Å.", "The defect's own relaxation in HSE06 gained 0.08 eV at +1, 0.02 eV at 0, 0.01 eV at −1, 0.01 eV at −2 and 0.01 eV at −3.", "At a charge of −1 the defect can capture an electron from the conduction-band bottom, which frees 4.00 eV. The atoms then move, by 1.2 amu^½ Å in mass-weighted distance, and give 0.70 eV to phonons, so the emission peaks at 3.30 eV. Of that relaxation, 0.29 eV is the correction for the cell's size, mostly for the ions' polarisation beyond it. The motion and its forces are only those within the cell. By the forces that set off that motion, the phonons' mean energy is 111 meV, and so the Huang–Rhys factor is 6.3. That makes the band 0.65 eV wide at half its height in the cold, and 0.66 eV at 300 K. The two states' parabolas cross 3.9 eV up, which is the classical barrier to capture without light. Any error in HSE06's gap passes into these energies. Stiff modes rule the phonons' mean energy, so the Huang–Rhys factor is a lower bound. This isn't the light of a transition within Cu's own d or f shells, which wasn't calculated. This hybrid's light, as it's calculated here, wasn't checked against measurement.", "Where Cu has a partly filled d or f shell, its levels are less sure, since its starting structures and spins come from semilocal functionals, and a hybrid too can misplace such a shell.", "HSE06 often makes so wide a gap too narrow, by a few tenths of an eV or, in the widest, by over 2 eV, so levels may lie further from one edge or both than is given, and one just inside the true gap may be missed.", "The search can miss holes that are trapped on separate anions, and the hybrid was given a further start for them only where its notes say so, on one choice of atoms. So a state with several holes may lie lower than any here, by some tenths of an eV or more, which would move or add levels on the valence band's side."], "on DD-RSH-CAM": ["Our DFT code then relaxed the perfect cell and eight of the defect's structures in DD-RSH-CAM, on the same lattice. The perfect cell's atoms moved by up to 0.09 Å, which gained 0.27 eV, and the defect's structures were given the same moves beforehand. The valence-band top and the gap of 8.13 eV are DD-RSH-CAM's by our DFT code for the crystal's own cell, whose atoms were relaxed likewise, but on a k-mesh and with its symmetry kept. That narrowed the gap by 0.09 eV. DD-RSH-CAM's share of exact exchange falls from 100% at short range to 31% at long range, which is the inverse of the crystal's electronic permittivity, and is half way between at 0.3 Å.", "At each structure's end our DFT code searched for a lower electronic state, with the net spin free. The atoms were held in that search, so it can miss a state that is lower only once they have moved. For the states that count it found none more than 0.03 eV lower.", "At a charge of +1 the defect was also relaxed from the structure and spin that it has in HSE06, which gave no clearly lower state that it holds tightly. At a charge of 0 the defect was also relaxed from the structure and spin that it has in HSE06, which gave no clearly lower state that it holds tightly.", "With r²SCAN, VASP also relaxed the states that are stable or nearly so in a larger supercell, of 160 atoms whose images lie 13.2 Å apart, and corrected them likewise. That changed their energies by −0.09 eV at +1, −0.04 eV at 0, −0.04 eV at −1, −0.12 eV at −2 and −0.27 eV at −3. DD-RSH-CAM wasn't run in that cell, and its energies at those charges are given the same changes. A still larger cell might move a level by up to as much again, either way. Any other charge takes the change of the nearest one that was repeated.", "As the Fermi level rises through the gap, the defect's charge goes from +1 to 0, then −1, then −2, then −3. (+1/0) lies 1.59 eV above the valence-band top and 6.54 eV below the conduction-band bottom. (0/−1) lies 2.63 eV above the valence-band top and 5.50 eV below the conduction-band bottom. (−1/−2) lies 3.03 eV above the valence-band top and 5.10 eV below the conduction-band bottom. (−2/−3) lies 7.90 eV above the valence-band top and 0.22 eV below the conduction-band bottom.", "Counting from the valence-band top, the study from r²SCAN's energies, in HSE06's gap of 6.6 eV, has (+1/0) at 0.61 eV; (0/−1) at 1.68 eV; (−1/−2) at 3.14 eV; (−2/−3) at 5.53 eV. That puts (+1/0) 6.01 eV, (0/−1) 4.94 eV, (−1/−2) 3.48 eV and (−2/−3) 1.08 eV below HSE06's conduction-band bottom.", "At a charge of −3, it has 3 N at 1.97 to 2.02 Å and 1 O at 1.99 Å, where Si had 1 O at 1.61 Å and 3 N at 1.72 Å. At a charge of −2, with one unpaired electron and 89% of the atoms' spin on one Cu, it has 1 O at 1.84 Å and 3 N at 1.91 to 1.99 Å, where Si had 1 O at 1.61 Å and 3 N at 1.72 Å. At a charge of −1, with two unpaired electrons and 67% of the atoms' spin on one Cu, it has 1 O at 1.80 Å and 3 N at 1.86 Å, where Si had 1 O at 1.61 Å and 3 N at 1.72 Å. At a charge of 0, with three unpaired electrons and 83% of the atoms' spin on one Cu and two N, it has 1 O at 1.80 Å and 3 N at 1.86 to 2.03 Å, where Si had 1 O at 1.61 Å and 3 N at 1.72 Å, and lies 0.3 Å off the site. At a charge of +1, with four unpaired electrons and 83% of the atoms' spin on one Cu and three N, it has 1 O at 1.78 Å and 3 N at 1.89 to 2.03 Å, where Si had 1 O at 1.61 Å and 3 N at 1.72 Å, and lies 0.3 Å off the site.", "The defect's own relaxation in DD-RSH-CAM gained 0.43 eV at +1, 1.01 eV at 0, 0.07 eV at −1, 0.07 eV at −2 and 0.11 eV at −3.", "At a charge of −1 the defect can capture an electron from the conduction-band bottom, which frees 5.10 eV. The atoms then move, by 1.3 amu^½ Å in mass-weighted distance, and give 0.87 eV to phonons, so the emission peaks at 4.23 eV. Of that relaxation, 0.30 eV is the correction for the cell's size, mostly for the ions' polarisation beyond it. The motion and its forces are only those within the cell. By the forces that set off that motion, the phonons' mean energy is 115 meV, and so the Huang–Rhys factor is 7.6. That makes the band 0.75 eV wide at half its height in the cold, and 0.75 eV at 300 K. The two states' parabolas cross 5.1 eV up, which is the classical barrier to capture without light. Any error in DD-RSH-CAM's gap passes into these energies. Stiff modes rule the phonons' mean energy, so the Huang–Rhys factor is a lower bound. This isn't the light of a transition within Cu's own d or f shells, which wasn't calculated. This hybrid's light, as it's calculated here, wasn't checked against measurement.", "Where Cu has a partly filled d or f shell, its levels are less sure, since its starting structures and spins come from semilocal functionals, and a hybrid too can misplace such a shell. That near the conduction-band bottom, and at so high a charge, (−2/−3) may not lie in the gap at all, given the error of the correction for the cell's size.", "In our tests on oxides of Zn, Cd or main-group metals, DD-RSH-CAM's gap was usually wider than the measured one, in nine of them by 0.7 eV on average. So this gap may be too wide, and levels may lie nearer one edge or both than is given.", "The search can miss holes that are trapped on separate anions, and the hybrid was given a further start for them only where its notes say so, on one choice of atoms. So a state with several holes may lie lower than any here, by some tenths of an eV or more, which would move or add levels on the valence band's side."]}, "run_times": ["HSE06 single point, with a search for lower states, in our DFT code, 2 runs (80 atoms): 199 to 470 s each on 8 vCPUs (AMD EPYC, Intel Xeon).", "HSE06 relaxation, with a search for lower states, in our DFT code, 9 runs (80 atoms): 94 to 2,355 s each on 8 vCPUs (AMD EPYC, Intel Xeon).", "HSE06 band edges of the host in our DFT code (10 atoms): 11 s on 16 vCPUs (AMD EPYC).", "HSE06 relaxation of the host's own cell in our DFT code (10 atoms): 100 s on 8 vCPUs (Intel Xeon).", "HSE06 band edges of the host in our DFT code (10 atoms): 27 s on 8 vCPUs (Intel Xeon).", "DD-RSH-CAM single point, with a search for lower states, in our DFT code, 2 runs (80 atoms): 254 to 2,353 s each on 8 vCPUs (AMD EPYC, Intel Xeon).", "DD-RSH-CAM relaxation, with a search for lower states, in our DFT code, 9 runs (80 atoms): 207 to 10,138 s each on 8 vCPUs (AMD EPYC, Intel Xeon).", "DD-RSH-CAM band edges of the host in our DFT code (10 atoms): 16 s on 16 vCPUs (AMD EPYC).", "DD-RSH-CAM relaxation of the host's own cell in our DFT code (10 atoms): 52 s on 8 vCPUs (AMD EPYC).", "DD-RSH-CAM band edges of the host in our DFT code (10 atoms): 79 s on 8 vCPUs (Intel Xeon).", "HSE06 single point of a reference in our DFT code, 2 runs (1 to 2 atoms): 11 to 38 s each on 8 vCPUs (AMD EPYC).", "r²SCAN single point, with a search for lower states, in our DFT code, 6 runs (80 atoms): 37 to 163 s each on 8 vCPUs (AMD EPYC, Intel Xeon).", "r²SCAN single point of a reference in our DFT code, 2 runs (1 to 2 atoms): 3 to 4 s each on 8 vCPUs (AMD EPYC).", "G₀W₀ of the host in our DFT code (10 atoms): 10 s on 16 vCPUs (AMD EPYC).", "G₀W₀ of a doped supercell in our DFT code (80 atoms): 69 s on 16 vCPUs (Intel Xeon)."]}